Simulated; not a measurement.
{"formula": "Zr4RuBi2", "space_group": "I4/mcm", "property": "relaxed structure and formation energy", "method": {"name": "r²SCAN", "program": "dft", "known_error": "On compounds other than oxides and halides in our tests, it missed measured formation enthalpies by 0.06 eV per atom and volumes by 1.6% on average. Its competing phases and elements may have used any of our builds. Put on one zero, their energies agreed within 0.13 meV per atom in nine of ten, but about one magnetic run in fifty ended in another state."}, "notes": ["A learned potential took the relaxation's first steps, and DFT finished it. No distortion of lower symmetry was looked for, except any that an order of spins or orbitals brings, so the crystal may be unstable against one.", "The hull is built from a list of measured and predicted phases of these elements, in the same method. Most of those were relaxed by a learned potential and then loosely by DFT, which in a few left the potential's cell as it was.", "In our tests the cohesive energies of 22 transition metals missed by 0.4 eV per atom on average, and a compound carries its elements' errors in proportion.", "Without spin–orbit coupling, which lowers free atoms of Tl, Pb, Bi and Po, the cohesive energy is too high.", "The states at the Fermi level are averaged over about 0.1 eV.", "The formation energy is relative to ω-Zr (lower in r²SCAN than its usual form), hcp Ru and rhombohedral Bi.", "Our list of phases has no other structure of this formula, so none was compared."], "caution": "Some of these results are doubtful; see the notes after them.", "structure": {"cell": {"a": 11.136, "c": 5.462}, "sites": [["Zr", "16k", 0.0831, 0.2002, 0], ["Ru", "4a", 0, 0, 0.25], ["Bi", "8h", 0.1412, 0.6412, 0]], "relaxed_in": "r²SCAN", "before_relaxation": {"source": "a guess, made by putting other elements into a structure that a learned potential had relaxed, and scaling its cell", "space_group": "I4/mcm", "cell": {"a": 11.267, "c": 5.349}, "sites": [["Zr", "16k", 0.083, 0.1997, 0], ["Ru", "4a", 0, 0, 0.25], ["Bi", "8h", 0.1432, 0.6432, 0]]}}, "values": {"formation_energy_eV_per_atom": -0.483, "energy_above_hull_meV_per_atom": 49, "cohesive_energy_eV_per_atom": 5.29, "band_gap_eV": 0.0, "states_at_fermi_level_per_eV_per_atom": 0.78, "unenhanced_sommerfeld_coefficient_mJ_per_K2_per_mol_of_atoms": 1.84, "density_g_per_cm3": 8.67, "volume_Å3_per_atom": 24.19, "magnetic_order": "ferromagnetic", "kind_of_order_is_decided_in_this_method": false, "net_moment_μB_per_formula_unit": 0.91, "formation_energy_with_spin_orbit_eV_per_atom": -0.459, "band_gap_with_spin_orbit_eV": 0.0, "states_at_fermi_level_with_spin_orbit_per_eV_per_atom": 0.78, "dimensions_of_bonding": 3, "is_polar": false, "nearest_neighbours_Å": {"Ru–Ru": 2.73, "Zr–Ru": 2.77, "Zr–Bi": 3.06}, "neighbours": {"Zr": "2 Ru at 2.77 Å (59° apart), 4 Bi (1 at 3.06, 1 at 3.14 and 2 at 3.32 Å) and 7 Zr (2 at 3.29, 2 at 3.30 and 3 at 3.41 Å)", "Ru": "2 Ru at 2.73 Å and 8 Zr at 2.77 Å", "Bi": "8 Zr (2 at 3.06, 2 at 3.14 and 4 at 3.32 Å)"}, "lowest_mixture_of_other_formulas": [{"formula": "Zr10Bi7", "space_group": "P-31m", "share_of_atoms": 0.607, "formation_energy_eV_per_atom": -0.463, "structure_is_by_analogy": true}, {"formula": "ZrRu", "space_group": "Pm-3m", "share_of_atoms": 0.286, "formation_energy_eV_per_atom": -0.72, "structure_is_from": "the Materials Project"}, {"formula": "Zr2Bi", "space_group": "I4/mmm", "share_of_atoms": 0.107, "formation_energy_eV_per_atom": -0.416, "structure_is_by_analogy": true}], "energy_above_that_mixture_meV_per_atom": 49}, "notes_on_the_results": {"notes": ["The values with spin–orbit coupling rest on a further run, with no atom moved and the spins started along c. All the others leave it out. In our tests on four compounds of Pb, formation energies lay 0.12 eV per atom below measured enthalpies on average without the coupling, and 0.03 below with it. The coupling's change in the states at the Fermi level is only rough, above all near a band's edge, since its tetrahedra aren't corrected for the bands' curvature.", "The magnetic order is undecided, since the lowest states are too close to rank with confidence. DFT often gives a metal weak moments that the real one lacks, so this one's may not be real."]}, "run_times": {"relaxation_and_ground_state": ["The learned potential PET-MAD, first guess at the structure, which DFT may not use (14 atoms): 17 s on 4 vCPUs (Intel Xeon).", "r²SCAN single point, 3 runs (14 atoms): from 23 s (160 k-points, light settings) to 36 s (320 k-points) on 4 vCPUs (Intel Xeon), summing to 85 s.", "r²SCAN single point, 8 runs (spin-polarised): from 7 s to 74 s (both of those: 14 atoms, 160 k-points, light settings) on 16 vCPUs, summing to 3.9 min.", "r²SCAN relaxation, 2 runs (14 atoms, 160 k-points, 4 steps): 20 s and 23 s (spin-polarised) on 16 vCPUs.", "r²SCAN single point with band energies (14 atoms, 320 k-points, bands at 82 k-points, spin-polarised): 72 s on 16 vCPUs (Intel Xeon).", "r²SCAN single point with density of states (14 atoms, 81 k-points, 648-point k-mesh for the density of states, spin-polarised): 14 s on 16 vCPUs (AMD EPYC).", "r²SCAN+SOC single point with density of states (14 atoms, 81 k-points, 648-point k-mesh for the density of states): 42 s on 16 vCPUs (AMD EPYC).", "Together these used 1.9 vCPU-hours."]}}